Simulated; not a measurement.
{"formula": "C13H13NO6", "space_group": "P-1", "property": "relaxed structure and formation energy", "method": {"name": "r²SCAN+rVV10", "program": "dft", "known_error": "On molecular and organic crystals with hydrogen in our tests, none with a Hubbard U, it put 14 formation energies 0.1 eV per atom below their measured enthalpies, and made volumes 5% too small, on average. Its competing phases and elements may have used any of our builds. Put on one zero, their energies agreed within 0.13 meV per atom in nine of ten, but about one magnetic run in fifty ended in another state."}, "notes": ["The hull is built from a list of measured and predicted phases of these elements, in the same method. Most of those were relaxed by a learned potential and then loosely by DFT, which in a few left the potential's cell as it was.", "The formation energy leaves out zero-point energy, which matters with so much hydrogen.", "The cohesive energy is relative to free atoms, and not to free molecules.", "An organic compound can lie far above the hull and still keep, since its bonds change only over high barriers.", "The groups are judged by their atoms' distances, and leave out bonds to metals.", "A label such as C1 counts that element's sites, in the structure's order.", "The formation energy is relative to graphite, H₂ molecules, O₂ molecules and N₂ molecules.", "Our list of phases has no other structure of this formula, so none was compared.", "In a crystal of molecules, the gap in r²SCAN+rVV10 was typically 35 to 45% narrower than by G₀W₀ in our tests."], "structure": {"cell": {"a": 8.013, "b": 8.286, "c": 10.231, "alpha": 85.71, "beta": 74.16, "gamma": 68.45}, "sites": [["C", "2i", 0.0028, 0.2553, 0.0084], ["C", "2i", 0.0053, 0.8628, 0.8943], ["C", "2i", 0.0415, 0.274, 0.47], ["C", "2i", 0.152, 0.0153, 0.1572], ["C", "2i", 0.1545, 0.058, 0.2978], ["C", "2i", 0.1588, 0.305, 0.9363], ["C", "2i", 0.1586, 0.3763, 0.8069], ["C", "2i", 0.1916, 0.8733, 0.8332], ["C", "2i", 0.3037, 0.2954, 0.9926], ["C", "2i", 0.3018, 0.4282, 0.7332], ["C", "2i", 0.3705, 0.9842, 0.6571], ["C", "2i", 0.4471, 0.3476, 0.9201], ["C", "2i", 0.4455, 0.4107, 0.7908], ["H", "2i", 0.0249, 0.1749, 0.5429], ["H", "2i", 0.0781, 0.6062, 0.5034], ["H", "2i", 0.0435, 0.3906, 0.765], ["H", "2i", 0.1255, 0.677, 0.0211], ["H", "2i", 0.1484, 0.8844, 0.1626], ["H", "2i", 0.1691, 0.2964, 0.465], ["H", "2i", 0.2863, 0.0049, 0.0879], ["H", "2i", 0.301, 0.2554, 0.0959], ["H", "2i", 0.3041, 0.4816, 0.6333], ["H", "2i", 0.3461, 0.0724, 0.5748], ["H", "2i", 0.4277, 1.0311, 0.7247], ["H", "2i", 0.4637, 0.8544, 0.6177], ["H", "2i", 0.443, 0.6591, 0.0355], ["O", "2i", 0.0473, 0.2222, 0.337], ["O", "2i", 0.1907, 0.9792, 0.728], ["O", "2i", 0.2455, 0.9556, 0.3655], ["O", "2i", 0.2704, 0.5627, 0.236], ["O", "2i", 0.3314, 0.7945, 0.8702], ["O", "2i", 0.415, 0.4608, 0.3918], ["N", "2i", 0.4033, 0.5341, 0.284]], "relaxed_in": "r²SCAN+rVV10", "before_relaxation": {"source": "a measured one from the Crystallography Open Database", "space_group": "P-1", "cell": {"a": 8.136, "b": 8.542, "c": 10.627, "alpha": 84.96, "beta": 73.67, "gamma": 69.35}, "sites": [["C", "2i", 0.0022, 0.2591, 0.0088], ["C", "2i", 0.0078, 0.8542, 0.8975], ["C", "2i", 0.0567, 0.2682, 0.4485], ["C", "2i", 0.1472, 0.0243, 0.1511], ["C", "2i", 0.1553, 0.0621, 0.2848], ["C", "2i", 0.1614, 0.304, 0.9353], ["C", "2i", 0.1687, 0.3618, 0.8073], ["C", "2i", 0.1948, 0.8599, 0.8332], ["C", "2i", 0.3001, 0.3003, 0.9904], ["C", "2i", 0.3133, 0.4079, 0.734], ["C", "2i", 0.3712, 0.9569, 0.6496], ["C", "2i", 0.4451, 0.3464, 0.9181], ["C", "2i", 0.4501, 0.3972, 0.7909], ["H", "2i", 0.0037, 0.2015, 0.5133], ["H", "2i", 0.0164, 0.6159, 0.5344], ["H", "2i", 0.0697, 0.3696, 0.7691], ["H", "2i", 0.112, 0.6792, 0.0143], ["H", "2i", 0.1367, 0.9144, 0.1539], ["H", "2i", 0.1781, 0.2509, 0.4529], ["H", "2i", 0.2606, 0.0229, 0.0886], ["H", "2i", 0.294, 0.2647, 0.0813], ["H", "2i", 0.3189, 0.4472, 0.6439], ["H", "2i", 0.3564, 0.0376, 0.5811], ["H", "2i", 0.4329, 0.9855, 0.7041], ["H", "2i", 0.4423, 0.8477, 0.6117], ["H", "2i", 0.4574, 0.657, 0.0435], ["O", "2i", 0.0624, 0.2212, 0.3196], ["O", "2i", 0.1941, 0.9562, 0.7283], ["O", "2i", 0.2372, 0.9613, 0.3507], ["O", "2i", 0.2692, 0.573, 0.2367], ["O", "2i", 0.3298, 0.7855, 0.869], ["O", "2i", 0.4012, 0.492, 0.3917], ["N", "2i", 0.3954, 0.5535, 0.2846]]}}, "values": {"formation_energy_eV_per_atom": -0.283, "energy_above_hull_meV_per_atom": 326, "cohesive_energy_eV_per_atom": 4.9, "band_gap_eV": 2.18, "gap_is_direct": false, "least_direct_gap_eV": 2.25, "density_g_per_cm3": 1.53, "volume_Å3_per_atom": 9.21, "magnetic_order": "none", "covalent_groups_of_non_metals_per_formula_unit": {"C13H13NO6": 1}, "dimensions_of_bonding": 0, "is_polar": false, "nearest_neighbours_Å": {"C–H": 1.08, "C–O": 1.21, "O–N": 1.23, "C–C": 1.35}, "neighbours": {"C1, C7, C9, C10 and C12": "1 H at 1.08 to 1.09 Å and 2 C at 1.35 to 1.45 Å (C–C–C 118 to 129°)", "C2 and C6": "3 C at 1.35 to 1.50 Å", "C3 and C11": "3 H at 1.08 to 1.09 Å and 1 O at 1.44 Å", "C4": "2 H at 1.09 Å (106° apart) and 2 C at 1.50 and 1.51 Å (C–C–C 116°)", "C5 and C8": "2 O at 1.21 to 1.34 Å (123 to 124° apart) and 1 C at 1.48 to 1.51 Å", "C13": "2 C at 1.39 Å and 1 N at 1.45 Å", "H1, H2, H3, H4, H5, H6, H7, H8, H9, H10, H11, H12 and H13": "1 C at 1.08 to 1.09 Å", "O1 and O2": "2 C at 1.34 to 1.44 Å (115 to 116° apart)", "O3 and O5": "1 C at 1.21 to 1.22 Å", "O4 and O6": "1 N at 1.23 Å", "N": "2 O at 1.23 Å (123° apart) and 1 C at 1.45 Å"}, "lowest_mixture_of_other_formulas": [{"formula": "C", "share_of_atoms": 0.379}, {"formula": "H2O", "space_group": "R-3", "share_of_atoms": 0.364, "formation_energy_eV_per_atom": -1.067, "structure_is_from": "the Materials Project"}, {"formula": "(NH4)2CO3·H2O", "space_group": "Pnma", "share_of_atoms": 0.258, "formation_energy_eV_per_atom": -0.855, "structure_is_from": "OQMD"}], "energy_above_that_mixture_meV_per_atom": 326}, "measured": ["Measured at 293 K: a = 8.136 Å, b = 8.542 Å, c = 10.627 Å, α = 84.96°, β = 73.67° and γ = 69.35° (Ding et al., Organic letters, 2005; COD 1506560). The relaxed volume is 8.4% smaller. In the measured cell, the relaxed fractional coordinates put every atom but H within 0.26 Å of its measured place, and every H within 0.50 Å. A measured place of H is often rough, above all where it was found with X-rays, which hardly see H and put it too near the atom that it is bonded to."], "notes_on_the_results": {"notes": ["DFT reaches this structure both by itself and after a learned potential has taken the relaxation's first steps. No distortion of lower symmetry was looked for, except any that an order of spins or orbitals brings, so the crystal may be unstable against one.", "Its volume ends 8% smaller than in the measured structure from which it began. The calculation leaves out thermal and zero-point expansion.", "The strongest bonds, judged by their lengths, form separate C₁₃H₁₃O₆N groups, and the shortest contact between those is H–O at 2.17 Å. Between atoms other than H it is O–N at 3.00 Å.", "No moments survive from a start with parallel spins.", "The band gap is indirect, from the zone-boundary point k = (0.5, 0.5, 0) to a point near k = (−0.16, 0.25, 0.36). The least direct gap lies at a point near k = (0.34, 0.58, −0.1). Here k is in the reciprocal axes of the conventional cell."]}, "run_times": {"relaxation_and_ground_state": ["The learned potential PET-MAD, first guess at the structure, which DFT may not use (66 atoms): 28 s on 4 vCPUs (Intel Xeon).", "r²SCAN+rVV10 single point, 2 runs (66 atoms, 18 k-points, spin-polarised): 29 to 30 s each on 16 vCPUs (Intel Xeon).", "r²SCAN+rVV10 relaxation, 4 runs (66 atoms): from 21 s (12 k-points, 7 steps) to 39 s (75 k-points, 2 steps) on 16 vCPUs, summing to 2.0 min.", "r²SCAN+rVV10 single point with band energies, 3 runs (66 atoms, 18 k-points): from 18 s (bands at 30 k-points) to 2.7 min (bands at 97 k-points) on 16 vCPUs, summing to 3.4 min.", "Together these used 1.7 vCPU-hours."]}}